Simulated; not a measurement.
{"material": "amorphous Sr₀.₇Hf₀.₃O₁.₃ on Si", "family": "amorphous insulators on silicon, germanium and other cubic channels", "design": {"channel": "Si", "host": "Sr", "guest": "Hf", "share": 0.3, "nitrogen": 0}, "what": "one periodic stack of amorphous Sr₀.₇Hf₀.₃O₁.₃ and Si(001), with two interfaces", "formula": "Hf14Sr33O77Si88", "method": "A stack is periodic, with two abrupt interfaces on Si(001), and has no native oxide, interlayer, hydrogen or fixed charge. The insulator has just enough extra anions to take the electrons of the faces' cut bonds. The insulator was melted and quenched between the faces by the learned potential PET-MAD, with every mass set to 25 u, under restraints that keep the channel whole, its back bonds free of anions, the anions apart and the film unpolarised. Then r²SCAN relaxed it for up to about eight steps at one k-point, with the channel's inner planes held, and lined up the two sides by the potentials at their atoms. The insulator's edges are medians over 6 cells of the glass alone, which PET-MAD quenched and r²SCAN relaxed. They are from PBE0 with 1/ε∞ of exact exchange, in one snapshot of PET-MAD's zero-point and 300 K vibrations. The channel's edges are HSE06's at r²SCAN's lattice, with the valence edge raised as spin–orbit coupling raises r²SCAN's. The code is our DFT code, but for the channel's lattice and spin–orbit shift and the glass's ε∞, which are VASP's.", "check_against_measurements": {"summary": "This method failed its check, against internal photoemission from one group on 12 channels and photoemission from seven groups on silicon. Between channels, a change in the insulator's conduction edge over the channel's valence edge was 0.68 eV off (root mean square), where 0.5 was allowed and predicting no change gives 0.70. A change of insulator was 0.69 eV off for electrons, against 0.64, and 0.87 for holes, against 0.92. Without silica, both were about twice as far off as predicting no change. Against internal photoemission, the conduction edges of insulators other than silica lay 0.5 eV too low on silicon, on average, and 0.5 eV too high on germanium. Barriers for holes were 0.7 eV too high on average, and Al₂O₃'s and HfO₂'s on silicon 0.9 to 2.3 eV too high. Nine of the alloy channels weren't compared, SiGe among them. The channel's gap, which the barrier for electrons subtracts, is unchecked, as are the density, the permittivity and the bonds.", "properties": {}}, "caveats": ["The potential feels no long-range field, and it sets where the ions near the interface end up, and so the interface's dipole. Melting eight pairs again in r²SCAN moved their mean barriers by up to 0.7 eV, and the standard errors leave that out.", "A stack has a gap if r²SCAN gives it over 0.3 eV at its one k-point. The others are averaged in, and the mean is unsound if they are the majority.", "By our own rule, a cell is partly crystallised if its cations' strongest Bragg peak is over half a perfect crystal's. Glassy ones have 0.15 to 0.4 of it, and some lie between.", "The hybrid's gaps of these glasses can miss those of real films by about 2 eV either way. Silica's is 9.9 eV against a measured 8.9 (Afanas'ev and Stesmans, 2000)."], "this_stack": {"electron_barrier_ev": 1.458, "hole_barrier_ev": 2.748, "r2scan_gap_at_one_k_point_ev": 1.165}, "mean_of_all_stacks": {"electron_barrier_ev": 1.361, "hole_barrier_ev": 2.845, "percent_with_a_gap": 100.0}, "partly_crystallised": false, "strongest_bragg_peak_of_the_cations": 0.465, "mean_atom_of_the_channel_faces": {"bonds_to_insulator_anions": 2.0, "bonds_to_insulator_cations": 0.0, "bonds_along_the_face": 0.0, "share_with_under_four_bonds": 0.0}, "largest_force_left_ev_angstrom": 0.057, "quench_ps": 13.8, "structure_from_learned_potential": {"lattice_angstrom": [[10.88, 0.0, 0.0], [0.0, 10.88, 0.0], [0.0, 0.0, 33.306]], "sites_fractional": [["Si", 0.9782, 0.9865, 0.4101], ["Si", 0.272, 0.2744, 0.4131], ["Si", 0.9801, 0.4672, 0.4093], ["Si", 0.2625, 0.7813, 0.4095], ["Si", 0.4951, 0.979, 0.4087], ["Si", 0.7531, 0.2728, 0.4072], ["Si", 0.4716, 0.491, 0.4116], ["Si", 0.7833, 0.762, 0.4109], ["Si", 0.1259, 0.3671, 0.3689], ["Si", 0.3801, 0.1281, 0.3713], ["Si", 0.1253, 0.8871, 0.3672], ["Si", 0.364, 0.6274, 0.37], ["Si", 0.6172, 0.3875, 0.3682], ["Si", 0.8652, 0.124, 0.3693], ["Si", 0.6311, 0.8645, 0.3691], ["Si", 0.8828, 0.6207, 0.3686], ["Si", 0.998, 0.2444, 0.3277], ["Si", 0.254, 0.0075, 0.3272], ["Si", 0.0045, 0.7511, 0.3274], ["Si", 0.2453, 0.4996, 0.3276], ["Si", 0.5016, 0.2516, 0.3278], ["Si", 0.7468, 0.9977, 0.3272], ["Si", 0.4983, 0.7452, 0.3281], ["Si", 0.7499, 0.5037, 0.3271], ["Si", 0.125, 0.125, 0.2858], ["Si", 0.375, 0.375, 0.2858], ["Si", 0.125, 0.625, 0.2858], ["Si", 0.375, 0.875, 0.2858], ["Si", 0.625, 0.125, 0.2858], ["Si", 0.875, 0.375, 0.2858], ["Si", 0.625, 0.625, 0.2858], ["Si", 0.875, 0.875, 0.2858], ["Si", 0.0, 0.0, 0.245], ["Si", 0.25, 0.25, 0.245], ["Si", 0.0, 0.5, 0.245], ["Si", 0.25, 0.75, 0.245], ["Si", 0.5, 0.0, 0.245], ["Si", 0.75, 0.25, 0.245], ["Si", 0.5, 0.5, 0.245], ["Si", 0.75, 0.75, 0.245], ["Si", 0.125, 0.375, 0.2042], ["Si", 0.375, 0.125, 0.2042], ["Si", 0.125, 0.875, 0.2042], ["Si", 0.375, 0.625, 0.2042], ["Si", 0.625, 0.375, 0.2042], ["Si", 0.875, 0.125, 0.2042], ["Si", 0.625, 0.875, 0.2042], ["Si", 0.875, 0.625, 0.2042], ["Si", 0.0, 0.25, 0.1633], ["Si", 0.25, 0.0, 0.1633], ["Si", 0.0, 0.75, 0.1633], ["Si", 0.25, 0.5, 0.1633], ["Si", 0.5, 0.25, 0.1633], ["Si", 0.75, 0.0, 0.1633], ["Si", 0.5, 0.75, 0.1633], ["Si", 0.75, 0.5, 0.1633], ["Si", 0.125, 0.125, 0.1225], ["Si", 0.375, 0.375, 0.1225], ["Si", 0.125, 0.625, 0.1225], ["Si", 0.375, 0.875, 0.1225], ["Si", 0.625, 0.125, 0.1225], ["Si", 0.875, 0.375, 0.1225], ["Si", 0.625, 0.625, 0.1225], ["Si", 0.875, 0.875, 0.1225], ["Si", 0.0006, 0.9991, 0.0805], ["Si", 0.2501, 0.2483, 0.0813], ["Si", 0.9961, 0.5033, 0.082], ["Si", 0.2487, 0.751, 0.0821], ["Si", 0.5005, 0.9979, 0.0822], ["Si", 0.747, 0.2514, 0.0815], ["Si", 0.5014, 0.4992, 0.0803], ["Si", 0.7499, 0.7479, 0.0799], ["Si", 0.1207, 0.3752, 0.0432], ["Si", 0.3756, 0.1206, 0.0409], ["Si", 0.1253, 0.8719, 0.039], ["Si", 0.3724, 0.6259, 0.0417], ["Si", 0.6236, 0.3729, 0.0377], ["Si", 0.8695, 0.1226, 0.0412], ["Si", 0.6172, 0.8684, 0.0401], ["Si", 0.8718, 0.6212, 0.0372], ["Si", 0.9817, 0.2659, 0.0032], ["Si", 0.2779, 0.9725, 0.0003], ["Si", 0.0206, 0.7276, 0.9976], ["Si", 0.2307, 0.5145, 0.0035], ["Si", 0.5137, 0.2254, 0.9987], ["Si", 0.7236, 0.0134, 0.0016], ["Si", 0.4772, 0.7577, 0.9973], ["Si", 0.7706, 0.4695, 0.9947], ["Sr", 0.6894, 0.5863, 0.8258], ["O", 0.6625, 0.983, 0.5331], ["O", 0.2546, 0.7849, 0.8931], ["O", 0.8555, 0.1475, 0.8964], ["O", 0.9416, 0.6127, 0.6103], ["Sr", 0.3181, 0.6912, 0.83], ["O", 0.642, 0.934, 0.7587], ["Sr", 0.6873, 0.4842, 0.4937], ["O", 0.7776, 0.3857, 0.6459], ["O", 0.5607, 0.0112, 0.451], ["Sr", 0.4706, 0.7945, 0.7425], ["Hf", 0.5815, 0.9431, 0.6354], ["O", 0.0178, 0.4342, 0.7065], ["O", 0.8187, 0.3533, 0.8215], ["Sr", 0.3451, 0.3242, 0.5116], ["O", 0.944, 0.8783, 0.543], ["Hf", 0.3434, 0.0503, 0.561], ["O", 0.1218, 0.665, 0.5471], ["O", 0.162, 0.2681, 0.8043], ["O", 0.5923, 0.6523, 0.5349], ["O", 0.5762, 0.295, 0.5249], ["O", 0.8747, 0.618, 0.7822], ["O", 0.1912, 0.7696, 0.4515], ["O", 0.613, 0.3237, 0.873], ["O", 0.3792, 0.8689, 0.9832], ["O", 0.6136, 0.4324, 0.7791], ["O", 0.8306, 0.6178, 0.6851], ["Sr", 0.5208, 0.1401, 0.7168], ["Sr", 0.1426, 0.2442, 0.7286], ["Sr", 0.8601, 0.3609, 0.8996], ["Sr", 0.5956, 0.3099, 0.5979], ["O", 0.0839, 0.3696, 0.8845], ["O", 0.4196, 0.106, 0.5113], ["Hf", 0.0758, 0.9338, 0.7552], ["Sr", 0.7653, 0.7188, 0.5711], ["O", 0.0343, 0.4999, 0.4525], ["Hf", 0.9246, 0.485, 0.6558], ["O", 0.7682, 0.9596, 0.959], ["O", 0.4276, 0.956, 0.6037], ["Sr", 0.8225, 0.1516, 0.659], ["O", 0.4788, 0.9337, 0.6849], ["Hf", 0.104, 0.2174, 0.5915], ["O", 0.1627, 0.8263, 0.7939], ["Sr", 0.553, 0.7798, 0.4793], ["O", 0.8818, 0.5402, 0.531], ["Hf", 0.6453, 0.2775, 0.8164], ["O", 0.8904, 0.8665, 0.4223], ["O", 0.2925, 0.8759, 0.5371], ["Sr", 0.9787, 0.0176, 0.9357], ["Sr", 0.4386, 0.6862, 0.5819], ["O", 0.6232, 0.1223, 0.9884], ["Sr", 0.2571, 0.9767, 0.6648], ["O", 0.7327, 0.2051, 0.7309], ["Sr", 0.991, 0.6985, 0.4782], ["Sr", 0.6369, 0.903, 0.8331], ["O", 0.768, 0.7496, 0.8692], ["Sr", 0.8258, 0.4132, 0.7504], ["O", 0.5233, 0.7298, 0.8091], ["O", 0.7529, 0.7039, 0.4545], ["O", 0.4823, 0.578, 0.7222], ["O", 0.728, 0.5067, 0.9498], ["Hf", 0.1237, 0.8505, 0.5615], ["Sr", 0.1577, 0.5962, 0.9139], ["O", 0.0635, 0.4025, 0.6164], ["O", 0.3769, 0.3784, 0.427], ["Sr", 0.9643, 0.7535, 0.8341], ["Hf", 0.8334, 0.0233, 0.5572], ["O", 0.9782, 0.7725, 0.9536], ["Hf", 0.3088, 0.9498, 0.9044], ["O", 0.1073, 0.5834, 0.8352], ["O", 0.8799, 0.3663, 0.9852], ["O", 0.2813, 0.4634, 0.9612], ["O", 0.809, 0.1596, 0.5162], ["O", 0.3731, 0.3229, 0.7113], ["Sr", 0.9347, 0.8183, 0.6528], ["O", 0.9815, 0.1117, 0.7573], ["O", 0.7269, 0.1108, 0.8135], ["Sr", 0.2956, 0.376, 0.645], ["O", 0.474, 0.2418, 0.7881], ["Sr", 0.2299, 0.2582, 0.929], ["O", 0.29, 0.4976, 0.7837], ["O", 0.8682, 0.3658, 0.4224], ["O", 0.3832, 0.8768, 0.4231], ["O", 0.1528, 0.0555, 0.5569], ["Sr", 0.6124, 0.5631, 0.6644], ["Hf", 0.6259, 0.1356, 0.4977], ["Sr", 0.2399, 0.9995, 0.4701], ["O", 0.3248, 0.4742, 0.8739], ["O", 0.5314, 0.6901, 0.9588], ["O", 0.6042, 0.7558, 0.6263], ["O", 0.4689, 0.9926, 0.8803], ["Hf", 0.7948, 0.0483, 0.7549], ["O", 0.1327, 0.855, 0.6184], ["Hf", 0.027, 0.5153, 0.5639], ["O", 0.1258, 0.6191, 0.9889], ["Sr", 0.4936, 0.4693, 0.9248], ["Sr", 0.9615, 0.175, 0.8308], ["O", 0.0298, 0.0459, 0.4508], ["Sr", 0.636, 0.1263, 0.9112], ["Sr", 0.9931, 0.2581, 0.4815], ["O", 0.1558, 0.1774, 0.648], ["O", 0.2305, 0.0328, 0.7391], ["O", 0.0493, 0.2054, 0.9658], ["Sr", 0.31, 0.1068, 0.8105], ["O", 0.1017, 0.3485, 0.5418], ["O", 0.2204, 0.2277, 0.4562], ["Sr", 0.0894, 0.6107, 0.7537], ["O", 0.6053, 0.1297, 0.6434], ["O", 0.6858, 0.2363, 0.4485], ["Hf", 0.4373, 0.4306, 0.7554], ["O", 0.9048, 0.9048, 0.7854], ["Sr", 0.7945, 0.7655, 0.7383], ["Hf", 0.1894, 0.422, 0.8372], ["O", 0.933, 0.1474, 0.5914], ["O", 0.2349, 0.0266, 0.9567], ["O", 0.2009, 0.0609, 0.8757], ["O", 0.0601, 0.8088, 0.7133], ["O", 0.7699, 0.9491, 0.6098], ["O", 0.5202, 0.5575, 0.4513], ["O", 0.3116, 0.2252, 0.5822], ["Sr", 0.7483, 0.7397, 0.9387], ["O", 0.4653, 0.2627, 0.9546], ["O", 0.4651, 0.481, 0.6162], ["O", 0.8317, 0.9648, 0.701]]}, "structure_after_r2scan": {"lattice_angstrom": [[10.88, 0.0, 0.0], [0.0, 10.88, 0.0], [0.0, 0.0, 33.306]], "sites_fractional": [["Si", 0.9808, 0.9852, 0.4091], ["Si", 0.2704, 0.2739, 0.4112], ["Si", 0.9783, 0.4688, 0.4083], ["Si", 0.2636, 0.7813, 0.4077], ["Si", 0.4988, 0.98, 0.4091], ["Si", 0.7528, 0.2728, 0.4067], ["Si", 0.4731, 0.4877, 0.4096], ["Si", 0.7834, 0.7636, 0.4092], ["Si", 0.124, 0.368, 0.3681], ["Si", 0.3817, 0.1277, 0.3713], ["Si", 0.1258, 0.8864, 0.366], ["Si", 0.3657, 0.627, 0.3692], ["Si", 0.6194, 0.3865, 0.3671], ["Si", 0.866, 0.1239, 0.3694], ["Si", 0.6319, 0.8673, 0.3684], ["Si", 0.8816, 0.6213, 0.3676], ["Si", 0.9973, 0.2442, 0.3273], ["Si", 0.2552, 0.0075, 0.3268], ["Si", 0.0043, 0.7508, 0.3267], ["Si", 0.2457, 0.4993, 0.3272], ["Si", 0.5016, 0.2515, 0.3274], ["Si", 0.7483, 0.9988, 0.3268], ["Si", 0.4991, 0.7464, 0.3277], ["Si", 0.7503, 0.5036, 0.3263], ["Si", 0.125, 0.125, 0.2858], ["Si", 0.375, 0.375, 0.2858], ["Si", 0.125, 0.625, 0.2858], ["Si", 0.375, 0.875, 0.2858], ["Si", 0.625, 0.125, 0.2858], ["Si", 0.875, 0.375, 0.2858], ["Si", 0.625, 0.625, 0.2858], ["Si", 0.875, 0.875, 0.2858], ["Si", 0.0, 0.0, 0.245], ["Si", 0.25, 0.25, 0.245], ["Si", 0.0, 0.5, 0.245], ["Si", 0.25, 0.75, 0.245], ["Si", 0.5, 0.0, 0.245], ["Si", 0.75, 0.25, 0.245], ["Si", 0.5, 0.5, 0.245], ["Si", 0.75, 0.75, 0.245], ["Si", 0.125, 0.375, 0.2042], ["Si", 0.375, 0.125, 0.2042], ["Si", 0.125, 0.875, 0.2042], ["Si", 0.375, 0.625, 0.2042], ["Si", 0.625, 0.375, 0.2042], ["Si", 0.875, 0.125, 0.2042], ["Si", 0.625, 0.875, 0.2042], ["Si", 0.875, 0.625, 0.2042], ["Si", 0.0, 0.25, 0.1633], ["Si", 0.25, 0.0, 0.1633], ["Si", 0.0, 0.75, 0.1633], ["Si", 0.25, 0.5, 0.1633], ["Si", 0.5, 0.25, 0.1633], ["Si", 0.75, 0.0, 0.1633], ["Si", 0.5, 0.75, 0.1633], ["Si", 0.75, 0.5, 0.1633], ["Si", 0.125, 0.125, 0.1225], ["Si", 0.375, 0.375, 0.1225], ["Si", 0.125, 0.625, 0.1225], ["Si", 0.375, 0.875, 0.1225], ["Si", 0.625, 0.125, 0.1225], ["Si", 0.875, 0.375, 0.1225], ["Si", 0.625, 0.625, 0.1225], ["Si", 0.875, 0.875, 0.1225], ["Si", 0.0015, 0.999, 0.0806], ["Si", 0.2508, 0.2481, 0.0815], ["Si", 0.9978, 0.5027, 0.0819], ["Si", 0.2494, 0.751, 0.082], ["Si", 0.5009, 0.998, 0.0821], ["Si", 0.7477, 0.2514, 0.0813], ["Si", 0.5019, 0.4997, 0.0804], ["Si", 0.7504, 0.7482, 0.0801], ["Si", 0.1243, 0.376, 0.043], ["Si", 0.3766, 0.122, 0.0407], ["Si", 0.1272, 0.8736, 0.0387], ["Si", 0.3755, 0.628, 0.0415], ["Si", 0.6245, 0.375, 0.0376], ["Si", 0.8729, 0.124, 0.0412], ["Si", 0.6199, 0.87, 0.0401], ["Si", 0.8743, 0.6233, 0.0376], ["Si", 0.9841, 0.2688, 0.0031], ["Si", 0.2802, 0.9742, 0.9999], ["Si", 0.024, 0.728, 0.9977], ["Si", 0.2343, 0.5167, 0.0035], ["Si", 0.5162, 0.2261, 0.9987], ["Si", 0.7266, 0.0158, 0.0019], ["Si", 0.4802, 0.7611, 0.997], ["Si", 0.7737, 0.4735, 0.9956], ["Sr", 0.7106, 0.5987, 0.826], ["O", 0.6498, 0.0273, 0.5485], ["O", 0.254, 0.802, 0.8906], ["O", 0.867, 0.1522, 0.8966], ["O", 0.9477, 0.6253, 0.6091], ["Sr", 0.3389, 0.7054, 0.8302], ["O", 0.6613, 0.9511, 0.7564], ["Sr", 0.6968, 0.4896, 0.4914], ["O", 0.7885, 0.4002, 0.6451], ["O", 0.56, 0.0058, 0.453], ["Sr", 0.4866, 0.8078, 0.7407], ["Hf", 0.5882, 0.9598, 0.63], ["O", 0.03, 0.449, 0.7058], ["O", 0.8316, 0.3681, 0.8234], ["Sr", 0.3527, 0.3379, 0.5083], ["O", 0.9427, 0.8885, 0.5442], ["Hf", 0.3413, 0.0658, 0.5591], ["O", 0.1256, 0.6765, 0.545], ["O", 0.1827, 0.2851, 0.8039], ["O", 0.5952, 0.6591, 0.5322], ["O", 0.5864, 0.3055, 0.5234], ["O", 0.8917, 0.6318, 0.7821], ["O", 0.1969, 0.7685, 0.4504], ["O", 0.6244, 0.3288, 0.8744], ["O", 0.3818, 0.8716, 0.9824], ["O", 0.6298, 0.4447, 0.7796], ["O", 0.8404, 0.6333, 0.684], ["Sr", 0.5412, 0.1473, 0.7162], ["Sr", 0.1573, 0.2587, 0.7289], ["Sr", 0.872, 0.3661, 0.9024], ["Sr", 0.6141, 0.3184, 0.5967], ["O", 0.0986, 0.3831, 0.8834], ["O", 0.4192, 0.1217, 0.5095], ["Hf", 0.0913, 0.9465, 0.7542], ["Sr", 0.7698, 0.7286, 0.5697], ["O", 0.0322, 0.5059, 0.4512], ["Hf", 0.9346, 0.4992, 0.6554], ["O", 0.772, 0.9635, 0.959], ["O", 0.4232, 0.9816, 0.6039], ["Sr", 0.837, 0.1608, 0.6598], ["O", 0.4972, 0.9436, 0.6816], ["Hf", 0.1075, 0.2337, 0.5901], ["O", 0.1812, 0.8421, 0.7928], ["Sr", 0.541, 0.7627, 0.4735], ["O", 0.8844, 0.5544, 0.5304], ["Hf", 0.6596, 0.2904, 0.8176], ["O", 0.8919, 0.8657, 0.4215], ["O", 0.2932, 0.8914, 0.5347], ["Sr", 0.9824, 0.019, 0.9373], ["Sr", 0.4413, 0.6903, 0.5797], ["O", 0.6261, 0.1239, 0.9883], ["Sr", 0.2674, 0.9865, 0.664], ["O", 0.7543, 0.2167, 0.7293], ["Sr", 0.9947, 0.705, 0.4768], ["Sr", 0.6567, 0.9156, 0.8323], ["O", 0.7856, 0.7625, 0.8691], ["Sr", 0.8421, 0.4255, 0.7513], ["O", 0.5445, 0.7444, 0.807], ["O", 0.749, 0.7038, 0.4523], ["O", 0.4995, 0.589, 0.7211], ["O", 0.7335, 0.5127, 0.9503], ["Hf", 0.126, 0.8625, 0.56], ["Sr", 0.1698, 0.6081, 0.9137], ["O", 0.0722, 0.4165, 0.6152], ["O", 0.3755, 0.3779, 0.4239], ["Sr", 0.9853, 0.77, 0.8351], ["Hf", 0.8371, 0.0376, 0.5594], ["O", 0.9832, 0.7731, 0.9534], ["Hf", 0.3177, 0.9615, 0.9038], ["O", 0.1259, 0.5973, 0.8335], ["O", 0.8812, 0.3689, 0.9856], ["O", 0.2876, 0.4684, 0.961], ["O", 0.8152, 0.1466, 0.5103], ["O", 0.3899, 0.3342, 0.7105], ["Sr", 0.9509, 0.8292, 0.653], ["O", 0.0013, 0.1282, 0.7612], ["O", 0.7429, 0.1255, 0.8132], ["Sr", 0.3091, 0.3819, 0.6437], ["O", 0.4916, 0.2533, 0.7875], ["Sr", 0.2344, 0.2638, 0.9299], ["O", 0.3114, 0.5121, 0.7834], ["O", 0.8673, 0.3666, 0.4221], ["O", 0.3852, 0.8763, 0.4206], ["O", 0.1501, 0.0679, 0.5562], ["Sr", 0.6227, 0.579, 0.6618], ["Hf", 0.6258, 0.1427, 0.4989], ["Sr", 0.2485, 0.0038, 0.4678], ["O", 0.3418, 0.4956, 0.8736], ["O", 0.5346, 0.6955, 0.9578], ["O", 0.6033, 0.7701, 0.6206], ["O", 0.4804, 0.9952, 0.8797], ["Hf", 0.8169, 0.0644, 0.7561], ["O", 0.1452, 0.8626, 0.6164], ["Hf", 0.0308, 0.5279, 0.5627], ["O", 0.1284, 0.6193, 0.9885], ["Sr", 0.5027, 0.4728, 0.9263], ["Sr", 0.9833, 0.1932, 0.8331], ["O", 0.0368, 0.0423, 0.4495], ["Sr", 0.6457, 0.1309, 0.9115], ["Sr", 0.999, 0.2549, 0.4805], ["O", 0.1598, 0.1883, 0.6463], ["O", 0.2449, 0.0468, 0.7379], ["O", 0.0495, 0.2133, 0.9642], ["Sr", 0.325, 0.1186, 0.8091], ["O", 0.0988, 0.3603, 0.5399], ["O", 0.2205, 0.2308, 0.4549], ["Sr", 0.107, 0.6243, 0.7542], ["O", 0.6193, 0.1426, 0.6429], ["O", 0.6798, 0.2383, 0.4471], ["Hf", 0.4556, 0.4416, 0.7546], ["O", 0.9224, 0.9159, 0.7858], ["Sr", 0.8101, 0.7797, 0.7386], ["Hf", 0.2089, 0.4376, 0.8371], ["O", 0.931, 0.1689, 0.5895], ["O", 0.2371, 0.0307, 0.9564], ["O", 0.2183, 0.079, 0.8749], ["O", 0.0869, 0.819, 0.7122], ["O", 0.7856, 0.9559, 0.6133], ["O", 0.5188, 0.5478, 0.451], ["O", 0.3078, 0.2422, 0.5789], ["Sr", 0.7542, 0.7447, 0.9387], ["O", 0.4684, 0.2626, 0.9542], ["O", 0.4769, 0.4892, 0.614], ["O", 0.8714, 0.9798, 0.7038]]}, "definitions": "The barrier for holes is the channel's valence edge less the insulator's, and that for electrons is the insulator's conduction edge less the channel's. By our own rule, the glass's valence edge passes over one filled level for every 20 anions, which in oxides usually puts it 0.2 to 0.7 eV under the highest, and with nitrogen can put it further. Its conduction edge passes over up to as many empty levels that are spread over fewer than ten atoms.", "run_times": ["r²SCAN and HSE06 on the channel's crystal in our DFT code (8 atoms): 26 s on 16 vCPUs (Intel Xeon).", "melt, quench and vibrations of the glass with PET-MAD, 6 runs (99 atoms): 1,727 to 2,499 s each on 4 vCPUs (AMD EPYC).", "r²SCAN relaxation of the glass in our DFT code, 6 runs (99 atoms): 224 to 1,028 s each on 16 vCPUs (AMD EPYC, Intel Xeon).", "levels of the glass in our DFT code, once with HSE06 and twice with dielectric-dependent PBE0, 6 runs (99 atoms): 492 to 1,170 s each on 16 vCPUs (AMD EPYC, Intel Xeon).", "melt and quench of the insulator on the channel with PET-MAD, 10 runs (212 atoms): 420 to 1,665 s each on 16 vCPUs (AMD EPYC, Intel Xeon).", "r²SCAN relaxation of the stack in our DFT code, 10 runs (212 atoms): 144 to 443 s each on 16 vCPUs (AMD EPYC, Intel Xeon)."]}